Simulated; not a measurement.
{"formula": "CsBaCrH6", "space_group": "P3m1", "property": "effective masses", "method": {"name": "r²SCAN without spin–orbit coupling or phonons, as the bare bands' conductivity masses, averaged over each edge's carriers at 300 K", "program": "The DFT code and BoltzTraP2 26.3.1", "known_error": "We have no test on magnets or on bands as narrow as its holes', whose masses depend strongly on the functional, and whose real carriers often hop as small polarons."}, "notes": ["A carrier's mass is the harmonic mean over directions.", "The distance to the next band is the least at one k-point, among the states within 0.1 eV of the edge.", "The masses are averaged over magnetic domains.", "The moments are held in their order, which a real crystal may have lost at 300 K. Another order, even of nearly the same energy, can halve or double a heavy mass.", "Values are capped at 50 mₑ. A heavier mass is only rough, and the interpolation's noise can make it far too light.", "The remaining notes are on the crystal's structure and ground state.", "r²SCAN can choose the wrong magnetic order, or give one to a crystal that really has none."], "caution": "The crystal's structure or ground state is in some doubt; see the notes after the results.", "structure": {"cell": {"a": 5.664, "c": 5.21}, "sites": [["Cs", "1a", 0, 0, 0], ["Ba", "1b", "1/3", "2/3", 0.4584], ["Cr", "1c", "2/3", "1/3", 0.6623], ["H", "3d", 0.5145, 0.4855, 0.838], ["H", "3d", 0.8133, 0.1867, 0.4743]], "relaxed_in": "r²SCAN", "starting_structure": "a calculated one from the Alexandria database"}, "values": {"electron_mass_mₑ": 1.4, "electron_masses_by_direction_mₑ": {"in the ab plane": 1.5, "along c": 1.2}, "electron_density_of_states_mass_mₑ": 1.8, "effective_density_of_conduction_states_at_300_K_per_cm3": 6e+19, "distance_to_the_next_conduction_band_of_its_spin_eV": 0.3, "hole_mass_mₑ": 42, "hole_masses_by_direction_mₑ": {"in the ab plane": "over 50", "along c": 32}, "hole_density_of_states_mass_mₑ": 23, "effective_density_of_valence_states_at_300_K_per_cm3": 2.8e+21, "distance_to_the_next_valence_band_of_its_spin_eV": 0.1}, "ground_state": {"method": "r²SCAN", "program": "dft", "energy_above_hull_meV_per_atom": 33, "magnetic_order": "antiferromagnetic"}, "notes_on_the_results": {"notes": ["Holes: 51 mₑ in the ab plane and 32.0 along c, with a harmonic mean of 42.4. Their density-of-states mass, with all bands and valleys, is 23.3 mₑ. At the edge's own wavevector, the next band of its spin lies 0.17 eV lower. Among the states within 0.1 eV of the edge, that vertical distance falls to about 0.10 eV.", "The magnetic cell is twice as large as the crystal's primitive cell. That folds the bands, so the next band can be the same one, brought from another wavevector.", "The remaining notes are on the crystal's structure and ground state.", "Without a U, the gap in r²SCAN of a compound with moments on an open d shell can be several times too narrow."]}, "run_times": {"this_property": ["r²SCAN single point with band energies, 6 runs (18 atoms, 192 k-points, spin-polarised): from 22 s (bands at 1 k-point) to 95 s (bands at 320 k-points) on 16 vCPUs (Intel Xeon), summing to 6.3 min.", "BoltzTraP2, band interpolation and Boltzmann transport (18 atoms, 12 bands, 577 irreducible k-points): 6 s on 4 vCPUs (AMD EPYC).", "Together these used 1.7 vCPU-hours."]}}